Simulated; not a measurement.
{"title": "First ligand exchange, on AlN(10-10), with one NH₂ on each top Al and one H on each top N: Ti(OiPr)₄ binds at N–H and loses OiPr as iPrOH", "sort": "first ligand exchange", "process": "Steps of this sort occur in a precursor's half-cycle of atomic layer deposition. These molecules and this surface are one of many combinations that were calculated for comparison, and need not be a working process.", "equation": "N–H* + Ti(OiPr)₄ → N–Ti(OiPr)₃* + iPrOH", "notation": "A star marks what is bound to the surface. OiPr is isopropoxo.", "surface": "AlN(10-10), with one NH₂ on each top Al and one H on each top N", "molecules": ["Ti(OiPr)₄, tetraisopropoxotitanium (TTIP)", "iPrOH, isopropanol"], "series": [{"series": "on several surfaces: Ti(OiPr)₄ binds at X–H and loses OiPr as iPrOH", "what_changes": "the surface", "here": "AlN(10-10), with one NH₂ on each top Al and one H on each top N"}, {"series": "on AlN(10-10), with one NH₂ on each top Al and one H on each top N: TiL₄ binds at N–H and loses L as HL", "what_changes": "the ligand L", "here": "OiPr"}], "method": {"slab": "The slab was cut from the bulk crystal, with 4 bilayers and the same ending on its back. That and the lowest 2 bilayers are held. The best arrangements from annealing with the learned potential PET-MAD-S were at most 0.01 eV lower in DFT. The cell has r²SCAN+rVV10's own lattice constants. For this record DFT relaxed all but the 72 held atoms of the slab's 144 (Al₄₈N₆₀H₃₆), in a periodic cell of 10.56 by 9.95 Å at 118° (0.93 nm²) that is 35 Å high. Any DFT that went into making the slab beforehand, as for its lattice constants, was done in our DFT code, another plane-wave PAW code.", "dft": "Plane-wave PAW DFT in VASP 6.6.1, with a cutoff of 500 eV, the Γ point alone, Gaussian smearing of 0.01 eV and a dipole correction. Each gas is one molecule in a box, at the same cutoff. The PAW datasets are VASP's Al, C_GW_new, H_GW, N_GW_new, O_GW_new and Ti_sv_GW, whose projectors are applied in real space on slabs. Structures were converged on r²SCAN+rVV10's own forces, to 0.03 eV/Å unless a doubt says otherwise, by our optimiser, in which a learned potential only chooses the next point. Each energy is then a single point from a fresh start, with its total moment held at a whole number. Where a closed shell on a slab had orbitals that polarise easily, or a narrow gap, a start with opposed moments was tried too, and a triplet if that won, if the gap was narrow or, in r²SCAN+rVV10, if one atom had filled and empty levels close together. A molecule with a small gap was tried at other total moments. Other methods began from r²SCAN+rVV10's moments, and on a slab kept an open shell's total. The lowest state is given, and that search can miss a lower one. The values in HSE06-D3(BJ), rev-vdW-DF2 and RPBE are such single points on r²SCAN+rVV10's structures, and not those methods' own minima or saddles. RPBE has no dispersion term, so can put a state that dispersion binds, as it does a large adsorbed molecule, far too high. Short launches in RPBE start each run, seed its spins, and print the charges of r²SCAN+rVV10's orbitals, which they then hold still. Their energies and forces, of which VASP can warn, aren't used.", "search": "Paths were searched with the potential PET-MAD (PET-MAD-S 1.6, learned from r²SCAN without spin), with D3(BJ) added. From 28 choices of reacting atoms it relaxed 216 poses with the bonds half made, tried to climb from 32 of them to saddles, and drove the bonds from 20 other starts, and found 24 paths, repeats included. The choices were of these sorts: at an NH₂ bonded to one Al, with that group's own hydrogen; at an NH bonded to three Al, with that group's own hydrogen; at an NH₂ bonded to one Al, with the proton of a neighbour, an NH₂ bonded to one Al; at an NH bonded to three Al, with the proton of a neighbour, an NH₂ bonded to one Al; at an NH₂ bonded to one Al, with the proton of a neighbour, an NH bonded to three Al; at an NH bonded to three Al, with the proton of a neighbour, an NH bonded to three Al; at an NH bonded to three Al, with that group's own hydrogen, from a start that also touches an NH₂ bonded to one Al; at an NH₂ bonded to one Al, with that group's own hydrogen, from a start that also touches an NH bonded to three Al; and 2 more. A second learned potential made 192 further searches for saddles and relaxed 200 poses of the adsorbed gas. 6 of the lowest paths were then tried in DFT. The record gives one that runs downhill from the gas if there is one, and otherwise the lowest, preferring those without side reactions. Each saddle has a negative curvature in DFT, and was followed down on both sides. A lower path, or another reaction altogether, may exist. Any barrier between the gas and the path's start wasn't searched for in DFT.", "zero_point_terms": "They are harmonic, from the vibrations of 15 atoms at and around the reacting bonds, with all the others held. Each is for r²SCAN+rVV10's own states, and needn't suit a method whose value is between others. None is given for a value whose free molecule isn't wholly among those atoms. DFT's are from central differences of 0.03 Å, which soften the turning of an X–H, so that a free H₂'s or HF's reads up to about 200i cm⁻¹. "}, "known_errors": ["This sort of step missed our check against measurements. Against 4 measured apparent activation energies, of silanes with silica's OH and of water with Al–CH₃, with zero-point terms added, r²SCAN+rVV10 was off by 0.27 eV on average (31% of their mean size), and too low in 2. On the same structures the error was 0.26 eV (30%) in HSE06-D3(BJ), 0.28 eV (33%) in rev-vdW-DF2, 0.48 eV (56%) in RPBE. Of 5 differences over 0.3 eV between those cases, r²SCAN+rVV10 had the right sign in 3, and was off by 0.45 eV (55%) on average. One reference was measured in supercritical CO₂, and one is our slope through two measured rates. No barrier of a metal precursor, or on a nitride, was checked. As a rough test of energies, one molecule's ligand exchanges in r²SCAN+rVV10 released this share of a whole cycle's measured heat, which includes the film's condensation: 72% for Al₂O₃. These checks, and any counts of repeated searches, are from calculations in our DFT code, another code. On our DFT code's structures for 81 cases, VASP's barriers and energies differed from that code's by a mean 0.016 eV in r²SCAN+rVV10 (1.4% of their mean size), by 0.009 eV or less in HSE06-D3(BJ) and RPBE (under 1%), and by 0.031 eV in rev-vdW-DF2 (3%). In the 38 quickest of 64 cases that were repeated whole, r²SCAN+rVV10's values differed by a median 0.013 eV (1%). But three of those searches ended with another path or site, and had values up to fourfold, or 1.5 eV, apart.", "In 97 random steps of this kind, searched with one potential, a second search with twice the tries found a path more than 0.1 eV lower, or one with no barrier, in 16, where barriers averaged 0.9 eV. Three slower ones hadn't ended, and neither search can find a mechanism that wasn't among its routes.", "In our DFT code, a finer k-mesh moved barriers and reaction energies by under 0.01 eV on average (under 1%), and by 0.17 eV at most.", "Energies are electronic ones, extrapolated to no smearing, with no zero-point, thermal or entropy terms and no spin–orbit coupling. They hold for this slab and coverage, and the slab's size wasn't varied for this case."], "doubts": ["Some of these results are doubtful; see the notes after them."], "reacting_bonds": {"site_and_mechanism": "at an NH₂ bonded to one Al, with that group's own hydrogen, from a start that also touches an NH₂ bonded to one Al", "bonds_to_form": ["H111–O160", "Ti145–N109"], "bonds_to_break": ["N109–H111"], "pairs_that_the_search_drew_together": ["Ti145–N103"], "bonds_free_to_break_or_stay": ["Ti145–O160"]}, "outcome": "One saddle was found on the path. The path's largest rise is from the adsorbed complex to the products apart.", "values": [{"quantity": "barrier", "definition": "The energy of the saddle less that of the adsorbed complex. The path itself starts 0.22 eV above the latter, and no barrier between those two was calculated.", "eV": {"r²SCAN+rVV10": 0.61, "HSE06-D3(BJ)": 0.74, "rev-vdW-DF2": 0.77, "RPBE": 2.04}, "agreement": "The slab's 3 methods with dispersion span 0.16 eV, or 26% of r²SCAN+rVV10's value.", "zero_point_term_to_add_eV": {"r²SCAN+rVV10": -0.09}}, {"quantity": "saddle's energy from the gas", "definition": "The energy of the saddle less that of the reactants apart. It's negative where the saddle lies below the gas's level.", "eV": {"r²SCAN+rVV10": -0.58, "HSE06-D3(BJ)": -0.56, "rev-vdW-DF2": -0.29, "RPBE": 2.63}, "agreement": "The slab's 3 methods with dispersion agree on the sign, and span 0.29 eV, or 50% of r²SCAN+rVV10's value. RPBE, without dispersion, has the opposite sign to r²SCAN+rVV10."}, {"quantity": "reverse barrier", "definition": "The energy of the saddle less that of the path's end.", "eV": {"r²SCAN+rVV10": 0.08, "HSE06-D3(BJ)": 0.16, "rev-vdW-DF2": 0.09, "RPBE": 0.17}, "agreement": "The slab's 3 methods with dispersion span 0.08 eV.", "zero_point_term_to_add_eV": {"r²SCAN+rVV10": -0.11}}, {"quantity": "largest rise", "definition": "Each method's own largest rise from one state to a later one, between the reactants and the products, among the states that it calculated. In r²SCAN+rVV10 it's from the adsorbed complex to the products apart.", "eV": {"r²SCAN+rVV10": 1.13, "HSE06-D3(BJ)": 1.07, "rev-vdW-DF2": 1.18, "RPBE": 2.63}, "agreement": "The slab's 3 methods with dispersion span 0.11 eV, or 10% of r²SCAN+rVV10's value."}, {"quantity": "adsorption energy", "definition": "The energy of the adsorbed complex less that of the reactants apart. It's negative where the gas binds, before it reacts. Only places near the reacting sites were searched.", "eV": {"r²SCAN+rVV10": -1.19, "HSE06-D3(BJ)": -1.31, "rev-vdW-DF2": -1.06, "RPBE": 0.59}, "agreement": "The slab's 3 methods with dispersion agree on the sign, and span 0.25 eV, or 21% of r²SCAN+rVV10's value. RPBE, without dispersion, has the opposite sign to r²SCAN+rVV10."}, {"quantity": "reaction energy", "definition": "The energy of the products apart less that of the reactants apart. It's negative where the step releases energy. The surface after was relaxed from this path's end, and may not be in its lowest form.", "eV": {"r²SCAN+rVV10": -0.05, "HSE06-D3(BJ)": -0.24, "rev-vdW-DF2": 0.12, "RPBE": 1.53}, "agreement": "The slab's 3 methods with dispersion disagree on the sign, and span 0.36 eV. RPBE, without dispersion, has the opposite sign to r²SCAN+rVV10."}, {"quantity": "reaction energy to the lowest product found", "definition": "The same equation's energy, to the lowest product of a separate search over sites and conformers, which a learned potential proposed and DFT relaxed. No path to that product was calculated. This case's series take this value. Its route or site, before it relaxed: at an NH₂ bonded to one Al, with the proton of a neighbour, an NH₂ bonded to one Al. In it N103 is bonded to H105, Al87 and Ti145; H104 is bonded to N109; N109 is bonded to H110, H104, Al89 and Ti145; Ti145 is bonded to O171, O182, O149, N103 and N109. It's the lower of the two in r²SCAN+rVV10, but in RPBE the product of the plain reaction energy lies lower.", "eV": {"r²SCAN+rVV10": -0.29, "HSE06-D3(BJ)": -0.45, "rev-vdW-DF2": -0.09, "RPBE": 1.57}, "agreement": "The slab's 3 methods with dispersion agree on the sign, and span 0.36 eV, or 124% of r²SCAN+rVV10's value. RPBE, without dispersion, has the opposite sign to r²SCAN+rVV10."}, {"quantity": "reaction energy before anything leaves", "definition": "The energy of the path's end less that of the reactants apart.", "eV": {"r²SCAN+rVV10": -0.66, "HSE06-D3(BJ)": -0.72, "rev-vdW-DF2": -0.38, "RPBE": 2.47}, "agreement": "The slab's 3 methods with dispersion agree on the sign, and span 0.34 eV, or 52% of r²SCAN+rVV10's value. RPBE, without dispersion, has the opposite sign to r²SCAN+rVV10."}, {"quantity": "desorption energy of what leaves", "definition": "The energy of the products apart less that of the path's end. It includes the surface's relaxation afterwards, and no barrier to it was searched for.", "eV": {"r²SCAN+rVV10": 0.61, "HSE06-D3(BJ)": 0.48, "rev-vdW-DF2": 0.5, "RPBE": -0.94}, "agreement": "The slab's 3 methods with dispersion agree on the sign, and span 0.13 eV, or 21% of r²SCAN+rVV10's value. RPBE, without dispersion, has the opposite sign to r²SCAN+rVV10."}], "rate_constants": {"about": "log₁₀ of rates in s⁻¹ over one saddle at one site, by harmonic transition-state theory. Each takes its method's energies, and r²SCAN+rVV10's quantum vibrations of the atoms that the zero-point terms cover, with those under 50 cm⁻¹ raised to that. The spread is that of the methods with dispersion. It isn't the whole error, since tunnelling, other paths, anharmonic motion and the other atoms' entropy are left out. None is given where a barrier is too low for the theory, or from a molecule that the method binds by under 3kT. They haven't been checked against measurements, and aren't rates of growth or etching.", "tables": [{"of": "From the adsorbed complex over the saddle. The molecule can desorb instead, so this doesn't rank gases by how readily they react. The products lie above this saddle, so the whole step can be far slower.", "rates": [{"celsius": 100, "log10_per_second": {"r²SCAN+rVV10": 5.2, "HSE06-D3(BJ)": 3.4, "rev-vdW-DF2": 3.1, "RPBE": null}, "spread_in_decades": 2.1}, {"celsius": 200, "log10_per_second": {"r²SCAN+rVV10": 6.7, "HSE06-D3(BJ)": 5.3, "rev-vdW-DF2": 5.0, "RPBE": null}, "spread_in_decades": 1.7}, {"celsius": 300, "log10_per_second": {"r²SCAN+rVV10": 7.6, "HSE06-D3(BJ)": 6.4, "rev-vdW-DF2": 6.2, "RPBE": null}, "spread_in_decades": 1.4}, {"celsius": 400, "log10_per_second": {"r²SCAN+rVV10": 8.3, "HSE06-D3(BJ)": 7.3, "rev-vdW-DF2": 7.1, "RPBE": null}, "spread_in_decades": 1.2}]}, {"of": "Backwards from the path's end over the saddle. The molecule can desorb instead, so this doesn't rank gases by how readily they react.", "rates": [{"celsius": 100, "log10_per_second": {"r²SCAN+rVV10": null, "HSE06-D3(BJ)": 12.0, "rev-vdW-DF2": null, "RPBE": null}}]}]}, "notes": ["HSE06-D3(BJ)'s exact exchange is on VASP's coarser grid (PRECFOCK = Fast). "], "states": {"about": "All of these are r²SCAN+rVV10's, unless a key names another method. An atom's number is its place in the cell, and a bonded neighbour is any atom within about 1.3 times the sum of the covalent radii, which at a saddle can be a mere contact. Energies count from the surface before the step, with any arriving gas far away. An imaginary wavenumber is from DFT's curvature along a direction that the optimiser's model gave, so its size is roughly a lower limit. Stiff vibrations are the harmonic ones above 1300 cm⁻¹, of the atoms around the reacting bonds alone. A slab's gap and edges are those of the whole thin slab at its k-points, surface states and underside included, so they aren't the material's own. Where a molecule has no bound empty level, its LUMO is a state of its box. The dipole is the whole cell's, and is positive where its positive end is on top. Bader's charges are from VASP's smooth valence density, in basins that critic2 found, and in tests lay up to 0.23 e from those of our DFT code (about 6% of Si's, and 10% of H's). ", "in_order": [{"state": "the surface before the step", "is": "a minimum", "lengths_Å": {"N109–H111": 1.01}, "stiff_vibrations_per_cm": [1561, 1579, 3447, 3455, 3551, 3554], "bonded_neighbours_Å": {"N103": "H105 1.01, H104 1.02, Al87 1.83", "N109": "H111 1.01, H110 1.02, Al89 1.83", "H111": "N109 1.01"}, "bader_charges_e": {"N103": -1.64, "N109": -1.65, "H111": 0.41}, "gap_eV": {"r²SCAN+rVV10": 4.14, "HSE06-D3(BJ)": 4.9}, "band_edges_from_the_vacuum_eV": {"r²SCAN+rVV10": {"highest_filled": -5.28, "lowest_empty": -1.14}, "HSE06-D3(BJ)": {"highest_filled": -5.94, "lowest_empty": -1.05}}, "dipole_e_Å": 0.0}, {"state": "the arriving gas", "is": "a molecule of TiC₁₂H₂₈O₄", "lengths_Å": {"Ti145–O160": 1.8}, "stiff_vibrations_per_cm": [1301, 1337, 2972], "bonded_neighbours_Å": {"Ti145": "O149 1.79, O160 1.80, O171 1.81, O182 1.81", "O160": "C158 1.41, Ti145 1.80"}, "bader_charges_e": {"Ti145": 2.23, "O160": -1.16}, "homo_lumo_gap_eV": {"r²SCAN+rVV10": 4.68, "HSE06-D3(BJ)": 5.95}}, {"state": "the adsorbed complex", "is": "a minimum off the path, the lowest that was found with the gas whole, which may lie at another site", "energy_eV": -1.19, "lengths_Å": {"Ti145–O160": 1.82, "O182–H99": 2.17, "O160–H105": 2.17}, "stiff_vibrations_per_cm": [1334, 1560, 1589, 2959, 3413, 3438, 3514, 3548], "bonded_neighbours_Å": {"H99": "N97 1.02", "H105": "N103 1.02", "Ti145": "O171 1.79, O149 1.79, O182 1.81, O160 1.82", "O160": "C158 1.42, Ti145 1.82", "O182": "C180 1.42, Ti145 1.81"}, "bader_charges_e": {"H99": 0.42, "H105": 0.42, "Ti145": 2.23, "O160": -1.16, "O182": -1.15, "sum over the atoms from the gas": -0.03}, "gap_eV": {"r²SCAN+rVV10": 3.4, "HSE06-D3(BJ)": 4.55}, "dipole_e_Å": 0.3}, {"state": "the path's start", "is": "a minimum", "energy_eV": -0.97, "lengths_Å": {"H111–O160": 1.98, "Ti145–N109": 2.37, "N109–H111": 1.02, "Ti145–N103": 2.22, "Ti145–O160": 2.06}}, {"state": "the saddle", "is": "a saddle", "energy_eV": -0.58, "lengths_Å": {"H111–O160": 1.15, "Ti145–N109": 2.15, "N109–H111": 1.37, "Ti145–N103": 2.22, "Ti145–O160": 2.5}, "angles_deg": {"N109–H111–O160": 156, "Ti145–O160–H111": 63, "H111–N109–Ti145": 75, "O160–Ti145–N109": 63}, "imaginary_wavenumber_per_cm": 624, "stiff_vibrations_per_cm": [1332, 1391, 1567, 1682, 2969, 3298, 3432, 3441], "bonded_neighbours_Å": {"N103": "H104 1.02, H105 1.03, Al87 1.86, Ti145 2.22", "N109": "H110 1.02, Al89 1.84, Ti145 2.15", "H111": "O160 1.15", "Ti145": "O149 1.83, O171 1.84, O182 1.85, O160 2.50, N109 2.15, N103 2.22", "O160": "H111 1.15, C158 1.43, Ti145 2.50"}, "bader_charges_e": {"N103": -1.62, "N109": -1.69, "H111": 0.56, "Ti145": 2.25, "O160": -1.24}, "gap_eV": {"r²SCAN+rVV10": 3.64, "HSE06-D3(BJ)": 4.77}, "dipole_e_Å": -0.25}, {"state": "the path's end", "is": "a minimum", "energy_eV": -0.66, "lengths_Å": {"H111–O160": 1.0, "Ti145–N109": 2.05, "N109–H111": 1.8, "Ti145–N103": 2.23, "Ti145–O160": 3.16}, "stiff_vibrations_per_cm": [1330, 1430, 1566, 2972, 3019, 3303, 3419, 3463], "bonded_neighbours_Å": {"N103": "H104 1.02, H105 1.03, Al87 1.86, Ti145 2.23", "N109": "H110 1.02, Al89 1.85, Ti145 2.05", "H111": "O160 1.00", "Ti145": "O149 1.83, O171 1.84, O182 1.85, N109 2.05, N103 2.23", "O160": "H111 1.00, C158 1.43"}, "bader_charges_e": {"N103": -1.61, "N109": -1.71, "H111": 0.62, "Ti145": 2.23, "O160": -1.24}, "gap_eV": {"r²SCAN+rVV10": 3.66, "HSE06-D3(BJ)": 4.83}, "dipole_e_Å": -0.17}, {"state": "the surface after the step", "is": "a minimum", "lengths_Å": {"Ti145–N109": 1.94, "Ti145–N103": 2.38}, "stiff_vibrations_per_cm": [1568, 3433, 3443, 3520], "bonded_neighbours_Å": {"N103": "H104 1.02, H105 1.02, Al87 1.86, Ti145 2.38", "N109": "H110 1.02, Al89 1.82, Ti145 1.94", "Ti145": "O171 1.83, O149 1.84, O182 1.85, N109 1.94, N103 2.38"}, "bader_charges_e": {"N103": -1.56, "N109": -1.71, "Ti145": 2.22}, "gap_eV": {"r²SCAN+rVV10": 3.97, "HSE06-D3(BJ)": 4.78}, "band_edges_from_the_vacuum_eV": {"r²SCAN+rVV10": {"highest_filled": -5.56, "lowest_empty": -1.59}, "HSE06-D3(BJ)": {"highest_filled": -6.24, "lowest_empty": -1.46}}, "dipole_e_Å": -0.19}, {"state": "the leaving gas", "is": "a molecule of C₃H₈O", "lengths_Å": {"H111–O160": 0.96}, "stiff_vibrations_per_cm": [1333, 1382, 2953, 3778], "bonded_neighbours_Å": {"H111": "O160 0.96", "O160": "H111 0.96, C158 1.43"}, "bader_charges_e": {"H111": 0.59, "O160": -1.16}, "homo_lumo_gap_eV": {"r²SCAN+rVV10": 6.28, "HSE06-D3(BJ)": 6.89}}]}, "structures": {"about": "Positions in Å of the reacting groups and the atoms that hold them, with the vacuum along +z. The slab is periodic in its plane, so two bonded atoms may be printed a cell apart. The minima and saddles are r²SCAN+rVV10's.", "the path's start": "Al87 0.63 8.75 17.53; Al89 3.30 10.26 17.53; N103 0.94 8.24 19.28; H104 1.66 7.54 19.43; H105 0.07 7.83 19.65; N109 3.31 10.07 19.37; H110 3.58 10.96 19.79; H111 3.93 9.36 19.76; Ti145 1.89 9.19 21.05; C146 0.74 5.69 21.60; C147 0.18 6.91 22.33; C148 0.02 6.66 23.82; O149 0.97 8.06 22.14; H150 0.75 5.83 20.52; H151 1.76 5.48 21.92; H152 0.13 4.81 21.82; H153 -0.83 7.12 21.91; H154 0.99 6.41 24.27; H155 -0.37 7.54 24.32; H156 -0.67 5.82 24.00; C157 5.57 7.98 21.25; C158 4.28 7.18 21.42; C159 3.93 7.10 22.91; O160 3.26 7.70 20.60; H161 5.86 8.04 20.19; H162 5.45 8.99 21.64; H163 6.41 7.51 21.79; H164 4.49 6.15 21.08; H165 3.05 6.49 23.09; H166 4.77 6.66 23.46; H167 3.73 8.10 23.31; C168 4.35 11.26 23.78; C169 3.82 11.23 22.36; C170 3.11 12.53 21.98; O171 2.99 10.11 22.20; H172 5.06 12.09 23.92; H173 3.52 11.39 24.48; H174 4.87 10.33 24.02; H175 4.70 11.12 21.68; H176 2.31 12.74 22.68; H177 2.67 12.47 20.98; H178 3.82 13.37 22.01; C179 0.00 10.88 23.27; C180 -0.42 10.96 21.81; C181 -1.69 10.14 21.59; O182 0.57 10.54 20.89; H183 -0.80 11.28 23.90; H184 0.90 11.47 23.46; H185 0.21 9.85 23.57; H186 -0.64 12.02 21.60; H187 -2.53 10.55 22.16; H188 -1.98 10.13 20.53; H189 -1.53 9.11 21.91", "the saddle": "Al87 0.62 8.76 17.51; Al89 3.29 10.23 17.59; N103 0.93 8.34 19.29; H104 1.66 7.65 19.46; H105 0.07 7.92 19.66; N109 3.29 9.87 19.39; H110 3.86 10.59 19.85; H111 3.65 8.68 19.95; Ti145 1.83 9.52 20.94; C146 0.93 5.87 21.62; C147 0.33 7.11 22.29; C148 0.20 6.92 23.79; O149 1.08 8.27 22.04; H150 0.87 5.93 20.53; H151 1.98 5.75 21.89; H152 0.38 4.97 21.93; H153 -0.68 7.25 21.87; H154 1.18 6.74 24.25; H155 -0.24 7.82 24.25; H156 -0.45 6.07 24.02; C157 5.77 8.16 21.23; C158 4.53 7.31 21.43; C159 4.10 7.34 22.89; O160 3.49 7.70 20.53; H161 6.07 8.19 20.18; H162 5.59 9.19 21.57; H163 6.61 7.76 21.81; H164 4.79 6.27 21.17; H165 3.27 6.67 23.08; H166 4.94 7.04 23.53; H167 3.78 8.35 23.17; C168 4.25 11.53 23.75; C169 3.88 11.42 22.27; C170 3.33 12.73 21.72; O171 2.98 10.37 22.10; H172 5.00 12.31 23.90; H173 3.36 11.79 24.33; H174 4.64 10.58 24.11; H175 4.81 11.19 21.71; H176 2.40 13.00 22.23; H177 3.09 12.63 20.65; H178 4.05 13.54 21.85; C179 0.11 11.16 23.29; C180 -0.47 11.16 21.88; C181 -1.69 10.25 21.79; O182 0.48 10.78 20.88; H183 -0.66 11.49 23.99; H184 0.96 11.85 23.36; H185 0.45 10.16 23.57; H186 -0.78 12.19 21.65; H187 -2.50 10.62 22.43; H188 -2.07 10.21 20.76; H189 -1.43 9.24 22.11", "the path's end": "Al87 0.62 8.77 17.49; Al89 3.29 10.22 17.61; N103 0.91 8.41 19.29; H104 1.65 7.73 19.47; H105 0.06 7.99 19.67; N109 3.24 9.84 19.42; H110 3.91 10.48 19.87; H111 3.78 8.30 20.18; Ti145 1.80 9.72 20.87; C146 1.07 5.95 21.61; C147 0.48 7.21 22.23; C148 0.33 7.06 23.74; O149 1.26 8.36 21.97; H150 1.00 5.95 20.52; H151 2.13 5.84 21.87; H152 0.54 5.06 21.97; H153 -0.52 7.36 21.80; H154 1.31 6.88 24.20; H155 -0.08 7.98 24.17; H156 -0.33 6.23 23.98; C157 5.97 8.21 21.29; C158 4.84 7.22 21.52; C159 4.26 7.39 22.91; O160 3.85 7.34 20.48; H161 6.29 8.19 20.24; H162 5.64 9.22 21.53; H163 6.83 7.98 21.93; H164 5.23 6.20 21.41; H165 3.53 6.60 23.14; H166 5.07 7.32 23.65; H167 3.77 8.35 23.02; C168 4.26 11.60 23.74; C169 3.92 11.52 22.26; C170 3.45 12.85 21.69; O171 2.95 10.53 22.05; H172 5.05 12.33 23.92; H173 3.37 11.90 24.31; H174 4.58 10.62 24.11; H175 4.85 11.24 21.72; H176 2.53 13.17 22.18; H177 3.25 12.77 20.62; H178 4.21 13.63 21.85; C179 0.12 11.31 23.26; C180 -0.53 11.25 21.88; C181 -1.69 10.27 21.85; O182 0.40 10.92 20.84; H183 -0.63 11.59 24.00; H184 0.92 12.04 23.28; H185 0.54 10.34 23.53; H186 -0.91 12.25 21.66; H187 -2.49 10.58 22.53; H188 -2.12 10.20 20.84; H189 -1.35 9.27 22.15"}, "notes_on_the_results": {"doubts": ["In the saddle the molecule comes within 2.2 Å of its periodic image, so the values are those of a crowded layer."]}, "run_times": ["search for the step's paths with the learned potential PET-MAD and D3(BJ) (189 atoms): 11,213 s on 16 vCPUs (AMD EPYC).", "first guesses at the step's saddles with the learned potential PET-MAD and D3(BJ) (189 atoms): 1,282 s on 16 vCPUs (AMD EPYC).", "searches for saddles and their ends with a learned potential, and not DFT, 3 runs (189 atoms): 49 to 726 s each on one shared H100.", "turning groups about their bonds, with no energies: 5 s on 4 vCPUs (AMD EPYC).", "relaxations with a learned potential, and not DFT, 2 runs (177 to 189 atoms): 38 to 56 s each on one shared H100.", "checks of the proposed structures with the learned potential PET-MAD and D3(BJ), 2 runs (189 atoms): 76 to 2,953 s each on 8 vCPUs (AMD EPYC).", "r²SCAN+rVV10 relaxation in VASP, with the learned potential PET-MAD choosing the steps, 10 runs (144 to 189 atoms): 219 to 1,503 s each on 32 vCPUs (AMD EPYC, Intel Xeon).", "r²SCAN+rVV10 single point in VASP, after a rough start in RPBE, 13 runs (144 to 189 atoms): 208 to 1,085 s each on 32 vCPUs (AMD EPYC, Intel Xeon).", "r²SCAN+rVV10 relaxation of a molecule in VASP, with the learned potential PET-MAD choosing the steps, 4 runs (12 to 45 atoms): 153 to 8,693 s each on 8 vCPUs (AMD EPYC).", "r²SCAN+rVV10 single point of a molecule in VASP, after a rough start in RPBE, 3 runs (12 to 45 atoms): 143 to 756 s each on 8 vCPUs (AMD EPYC, Intel Xeon).", "r²SCAN+rVV10 search for saddles and their ends in VASP, with the learned potential PET-MAD choosing the steps (189 atoms): 6,961 s on 32 vCPUs (Intel Xeon).", "search for the lowest product with the learned potential PET-MAD and D3(BJ) (189 atoms): 1,265 s on 16 vCPUs (AMD EPYC).", "rev-vdW-DF2 single point in VASP, after a rough start in RPBE, 6 runs (144 to 189 atoms): 189 to 684 s each on 16 vCPUs (AMD EPYC, Intel Xeon).", "RPBE single point in VASP, after a rough start in RPBE, 6 runs (144 to 189 atoms): 123 to 733 s each on 16 vCPUs (AMD EPYC, Intel Xeon).", "HSE06-D3(BJ) single point in VASP, after a rough start in RPBE, 6 runs (144 to 189 atoms): 452 to 16,482 s each on 32 vCPUs (AMD EPYC, Intel Xeon).", "rev-vdW-DF2 single point of a molecule in VASP, after a rough start in RPBE, 2 runs (12 to 45 atoms): 60 to 410 s each on 8 vCPUs (Intel Xeon).", "RPBE single point of a molecule in VASP, after a rough start in RPBE, 2 runs (12 to 45 atoms): 35 to 254 s each on 8 vCPUs (AMD EPYC, Intel Xeon).", "HSE06-D3(BJ) single point of a molecule in VASP, after a rough start in RPBE, 2 runs (12 to 45 atoms): 48 to 350 s each on 8 vCPUs (AMD EPYC).", "r²SCAN+rVV10 force constants by finite differences in VASP, 5 runs (144 to 189 atoms): 4,186 to 7,977 s each on 32 vCPUs (AMD EPYC, Intel Xeon).", "r²SCAN+rVV10 force constants by finite differences in VASP, 2 runs (12 to 45 atoms): 984 to 22,636 s each on 8 vCPUs (AMD EPYC)."]}